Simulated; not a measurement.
{"material": "monolayer Bi₂Te₃ on NiSi₂(111)", "family": "contacts to monolayer semiconductors", "design": {"channel": "Bi2Te3", "contact": "NiSi2", "face": null}, "system": "monolayer Bi₂Te₃ on NiSi₂(111)", "channel": "Bi₂Te₃", "contact": "NiSi₂", "contact_structure": "fluorite", "contact_face": "(111)", "method": "One unstrained sheet on a slab of the contact, relaxed in r²SCAN+rVV10 by our DFT code, with 0.1 eV of Gaussian smearing, from a structure that the learned potential PET-MAD had chosen and relaxed. The Fermi level and the electrostatic potential are from r²SCAN+rVV10 single points in our DFT code. The work of separation is from r²SCAN+rVV10 single points on the whole and its two parts, in our DFT code. The free sheet's HSE06 band edges, from our DFT code, with spin–orbit shifts from HSE06 runs with and without the coupling in our DFT code, are placed by the electrostatic potential at the sheet's innermost atoms. The values are the cells' weighted mean. The check against measurements used spin–orbit shifts from r²SCAN+rVV10 in VASP, and wasn't repeated with the shifts that are used here.", "check_against_measurements": {"summary": "Against published spectra of 18 monolayers on clean conductors (such as those of Bruix et al.), hole barriers were 0.20 eV off (root mean square, and 0.64 at worst), and the change from one channel to another 0.13 eV off, while three monolayer transistors' electron barriers (Xing et al. and Liu et al.) were 0.16 to 0.63 eV under the calculated ones. The change from one contact to another is much less sure: in those spectra it was 0.23 eV off, no better than predicting no change (0.20), and in devices, mostly of thicker flakes that were calculated as one sheet, it was 0.34 eV off against 0.42, a gain that rests on one laboratory's series, with only 5 of 14 large calculated changes measured at half their size or more. One more measured contact gave no result, as its relaxation didn't settle. A later comparison, with one spectrum each of MoSSe, WSSe, PtTe₂, phosphorene, arsenene and PbI₂ (such as that of Sakano et al.), was worse: their hole barriers were 0.38 eV off (0.73 for phosphorene), and a change of channel 0.41 eV, against 0.73 for predicting none. Beyond those, only the dichalcogenides of Mo and W, PtSe₂, InSe and GaSe were compared. The other properties, the metallic compounds and most of the other contacts weren't.", "properties": {"electron barrier": {"bar": "missed, with an error of 0.23 eV in a change of contact in spectra, against 0.20 for predicting no change, though it met the bar in devices and, over all the spectra, for a change of channel", "least_change_taken_as_resolved": "0.45 eV"}, "hole barrier": {"bar": "missed, with an error of 0.23 eV in a change of contact in spectra, against 0.20 for predicting no change, though it met the bar in devices and, over all the spectra, for a change of channel", "least_change_taken_as_resolved": "0.45 eV"}}, "failed": {"a barrier's change between two contacts, against spectra": "an error in a change of 0.23 eV, against a bar of 0.40 and 0.20 for predicting no change, though it beat that against devices"}}, "limits": "This is an ideal, clean and static contact to an undoped sheet, unlike a metal that is evaporated straight onto one. The free sheet's edges are moved rigidly, which leaves out the contact's screening of the gap and the mixing of their states. Barriers read from transistors can be far lower. Only pure Fe, Co and Ni have spin, and no charge density wave is looked for, though a contact's free top layer can relax into one. The sheet can shift one thin slab's work function by up to about 0.3 eV.", "caution": "Some of these results are doubtful; see the notes after them.", "definitions": "The electron barrier is the sheet's conduction edge less the Fermi level, and the hole barrier the Fermi level less its valence edge. The spacing is between the two facing planes of atoms. The work of separation parts the two without letting either relax.", "free_sheet": {"structure": "quintuple layer", "lattice_A": [4.372, 4.372], "ionisation_energy_eV": 5.577, "electron_affinity_eV": 5.139}, "values": {"electron_barrier_eV": -0.812, "hole_barrier_eV": 1.25, "work_function_of_slab_underside_eV": 4.643, "vacuum_level_change_on_adding_sheet_eV": -0.253, "rigid_work_of_separation_J_per_m2": 0.451, "spacing_between_outer_planes_A": 2.721}, "cells": [{"contact_thickness": "9 planes", "contact_strains": [-0.0039, -0.0039], "area_A2": 49.66, "weight": 0.5, "values": {"electron_barrier_eV": -0.824, "hole_barrier_eV": 1.262, "work_function_of_slab_underside_eV": 4.633, "vacuum_level_change_on_adding_sheet_eV": -0.257, "rigid_work_of_separation_J_per_m2": 0.444, "spacing_between_outer_planes_A": 2.728}, "largest_force_eV_per_A": 0.017, "structure_from_learned_potential": {"cell_A": [[-0.0, 7.573, 0.0], [-6.558, -3.786, 0.0], [0.0, 0.0, 32.084]], "symbols": ["Bi", "Bi", "Te", "Te", "Te", "Bi", "Bi", "Te", "Te", "Te", "Bi", "Bi", "Te", "Te", "Te", "Si", "Si", "Si", "Si", "Ni", "Ni", "Ni", "Ni", "Si", "Si", "Si", "Si", "Si", "Si", "Si", "Si", "Ni", "Ni", "Ni", "Ni", "Si", "Si", "Si", "Si", "Si", "Si", "Si", "Si", "Ni", "Ni", "Ni", "Ni", "Si", "Si", "Si", "Si"], "positions_A": [[-7.198, 2.882, 23.35], [-7.213, 5.433, 19.192], [-5.034, 4.184, 21.232], [-7.182, 2.927, 17.43], [-7.218, 5.425, 25.068], [-2.837, 2.884, 23.348], [-2.874, 5.442, 19.233], [-0.659, 4.143, 21.317], [-2.925, 2.821, 17.403], [-2.83, 5.404, 25.048], [-5.048, 6.688, 23.324], [-5.042, 9.167, 19.219], [-2.832, 7.92, 21.229], [-5.01, 6.704, 17.422], [-5.034, 9.201, 25.084], [0.024, 3.784, 14.732], [-3.269, 1.919, 14.754], [-0.014, -0.035, 14.753], [-3.294, -1.874, 14.712], [-2.212, 0.024, 13.931], [-5.492, -1.944, 13.92], [-2.16, 3.825, 13.926], [-5.438, 1.882, 13.928], [-1.105, 1.908, 13.228], [-4.393, -0.033, 13.223], [-1.083, 5.705, 13.229], [-4.352, 3.782, 13.227], [-5.465, 1.893, 11.639], [-2.186, 3.786, 11.639], [-5.465, -1.893, 11.639], [-2.186, 0.0, 11.639], [-1.093, 1.893, 10.861], [-4.372, 0.0, 10.861], [-1.093, 5.68, 10.861], [-4.372, 3.786, 10.861], [0.0, 3.786, 10.071], [-3.279, 1.893, 10.071], [0.0, 0.0, 10.071], [-3.279, -1.893, 10.071], [-4.372, 3.786, 8.496], [-1.093, 5.68, 8.496], [-4.372, 0.0, 8.496], [-1.093, 1.893, 8.496], [0.0, 3.786, 7.763], [-3.279, 1.893, 7.763], [0.0, 0.0, 7.763], [-3.279, -1.893, 7.763], [-5.465, 1.893, 7.0], [-2.186, 3.786, 7.0], [-5.465, -1.893, 7.0], [-2.186, 0.0, 7.0]]}, "structure_after_dft": {"cell_A": [[-0.0, 7.573, 0.0], [-6.558, -3.786, 0.0], [0.0, 0.0, 32.084]], "symbols": ["Bi", "Bi", "Te", "Te", "Te", "Bi", "Bi", "Te", "Te", "Te", "Bi", "Bi", "Te", "Te", "Te", "Si", "Si", "Si", "Si", "Ni", "Ni", "Ni", "Ni", "Si", "Si", "Si", "Si", "Si", "Si", "Si", "Si", "Ni", "Ni", "Ni", "Ni", "Si", "Si", "Si", "Si", "Si", "Si", "Si", "Si", "Ni", "Ni", "Ni", "Ni", "Si", "Si", "Si", "Si"], "positions_A": [[-7.209, 2.872, 23.309], [-7.21, 5.425, 19.175], [-5.037, 4.173, 21.231], [-7.188, 2.893, 17.423], [-7.215, 5.41, 25.004], [-2.85, 2.899, 23.312], [-2.884, 5.448, 19.211], [-0.67, 4.132, 21.256], [-2.9, 2.843, 17.397], [-2.838, 5.401, 25.014], [-5.046, 6.676, 23.279], [-5.03, 9.178, 19.182], [-2.825, 7.914, 21.202], [-5.031, 6.714, 17.395], [-5.035, 9.193, 25.027], [0.007, 3.784, 14.7], [-3.28, 1.893, 14.676], [-0.01, -0.024, 14.676], [-3.288, -1.887, 14.656], [-2.203, 0.01, 13.919], [-5.481, -1.928, 13.918], [-2.176, 3.804, 13.922], [-5.452, 1.885, 13.923], [-1.101, 1.9, 13.236], [-4.392, -0.023, 13.229], [-1.085, 5.69, 13.234], [-4.362, 3.776, 13.228], [-5.465, 1.893, 11.649], [-2.186, 3.786, 11.649], [-5.465, -1.893, 11.649], [-2.186, 0.0, 11.649], [-1.093, 1.893, 10.857], [-4.372, 0.0, 10.857], [-1.093, 5.68, 10.857], [-4.372, 3.786, 10.857], [0.0, 3.786, 10.085], [-3.279, 1.893, 10.085], [0.0, 0.0, 10.085], [-3.279, -1.893, 10.085], [-4.372, 3.786, 8.505], [-1.093, 5.68, 8.505], [-4.372, 0.0, 8.505], [-1.093, 1.893, 8.505], [0.0, 3.786, 7.798], [-3.279, 1.893, 7.798], [0.0, 0.0, 7.798], [-3.279, -1.893, 7.798], [-5.465, 1.893, 7.091], [-2.186, 3.786, 7.091], [-5.465, -1.893, 7.091], [-2.186, 0.0, 7.091]]}}, {"contact_thickness": "12 planes", "contact_strains": [-0.0039, -0.0039], "area_A2": 49.66, "weight": 0.5, "values": {"electron_barrier_eV": -0.8, "hole_barrier_eV": 1.237, "work_function_of_slab_underside_eV": 4.653, "vacuum_level_change_on_adding_sheet_eV": -0.249, "rigid_work_of_separation_J_per_m2": 0.459, "spacing_between_outer_planes_A": 2.714}, "largest_force_eV_per_A": 0.009, "structure_from_learned_potential": {"cell_A": [[-0.0, 7.573, 0.0], [-6.558, -3.786, 0.0], [0.0, 0.0, 35.205]], "symbols": ["Bi", "Bi", "Te", "Te", "Te", "Bi", "Bi", "Te", "Te", "Te", "Bi", "Bi", "Te", "Te", "Te", "Si", "Si", "Si", "Si", "Ni", "Ni", "Ni", "Ni", "Si", "Si", "Si", "Si", "Si", "Si", "Si", "Si", "Ni", "Ni", "Ni", "Ni", "Si", "Si", "Si", "Si", "Si", "Si", "Si", "Si", "Ni", "Ni", "Ni", "Ni", "Si", "Si", "Si", "Si", "Si", "Si", "Si", "Si", "Ni", "Ni", "Ni", "Ni", "Si", "Si", "Si", "Si"], "positions_A": [[-7.219, 2.883, 26.469], [-7.231, 5.432, 22.311], [-5.055, 4.183, 24.355], [-7.204, 2.923, 20.548], [-7.239, 5.424, 28.191], [-2.857, 2.883, 26.47], [-2.892, 5.444, 22.352], [-0.678, 4.142, 24.434], [-2.943, 2.824, 20.524], [-2.852, 5.404, 28.17], [-5.069, 6.687, 26.447], [-5.063, 9.169, 22.338], [-2.852, 7.921, 24.351], [-5.03, 6.706, 20.543], [-5.054, 9.201, 28.205], [0.022, 3.784, 17.845], [-3.27, 1.918, 17.867], [-0.013, -0.033, 17.866], [-3.293, -1.875, 17.824], [-2.212, 0.024, 17.039], [-5.491, -1.942, 17.028], [-2.162, 3.822, 17.035], [-5.44, 1.882, 17.037], [-1.104, 1.907, 16.338], [-4.393, -0.031, 16.333], [-1.084, 5.704, 16.34], [-4.354, 3.782, 16.338], [-5.465, 1.893, 14.756], [-2.186, 3.786, 14.756], [-5.465, -1.893, 14.756], [-2.186, 0.0, 14.756], [-1.093, 1.893, 13.96], [-4.372, 0.0, 13.96], [-1.093, 5.68, 13.96], [-4.372, 3.786, 13.96], [0.0, 3.786, 13.196], [-3.279, 1.893, 13.196], [0.0, 0.0, 13.196], [-3.279, -1.893, 13.196], [-4.372, 3.786, 11.636], [-1.093, 5.68, 11.636], [-4.372, 0.0, 11.636], [-1.093, 1.893, 11.636], [0.0, 3.786, 10.874], [-3.279, 1.893, 10.874], [0.0, 0.0, 10.874], [-3.279, -1.893, 10.874], [-5.465, 1.893, 10.067], [-2.186, 3.786, 10.067], [-5.465, -1.893, 10.067], [-2.186, 0.0, 10.067], [-3.279, -1.893, 8.499], [0.0, 0.0, 8.499], [-3.279, 1.893, 8.499], [-6.558, 0.0, 8.499], [-5.465, 1.893, 7.768], [-2.186, 3.786, 7.768], [-5.465, -1.893, 7.768], [-2.186, 0.0, 7.768], [-4.372, 3.786, 7.0], [-1.093, 5.68, 7.0], [-4.372, 0.0, 7.0], [-1.093, 1.893, 7.0]]}, "structure_after_dft": {"cell_A": [[-0.0, 7.573, 0.0], [-6.558, -3.786, 0.0], [0.0, 0.0, 35.205]], "symbols": ["Bi", "Bi", "Te", "Te", "Te", "Bi", "Bi", "Te", "Te", "Te", "Bi", "Bi", "Te", "Te", "Te", "Si", "Si", "Si", "Si", "Ni", "Ni", "Ni", "Ni", "Si", "Si", "Si", "Si", "Si", "Si", "Si", "Si", "Ni", "Ni", "Ni", "Ni", "Si", "Si", "Si", "Si", "Si", "Si", "Si", "Si", "Ni", "Ni", "Ni", "Ni", "Si", "Si", "Si", "Si", "Si", "Si", "Si", "Si", "Ni", "Ni", "Ni", "Ni", "Si", "Si", "Si", "Si"], "positions_A": [[-7.229, 2.875, 26.435], [-7.228, 5.427, 22.3], [-5.057, 4.172, 24.356], [-7.209, 2.893, 20.545], [-7.235, 5.413, 28.132], [-2.87, 2.898, 26.439], [-2.901, 5.448, 22.342], [-0.688, 4.133, 24.382], [-2.919, 2.846, 20.521], [-2.857, 5.403, 28.138], [-5.066, 6.678, 26.406], [-5.052, 9.177, 22.304], [-2.845, 7.918, 24.328], [-5.045, 6.711, 20.519], [-5.055, 9.192, 28.154], [0.007, 3.786, 17.839], [-3.28, 1.893, 17.808], [-0.011, -0.025, 17.811], [-3.288, -1.886, 17.8], [-2.204, 0.011, 17.03], [-5.482, -1.929, 17.032], [-2.175, 3.804, 17.034], [-5.452, 1.887, 17.034], [-1.101, 1.901, 16.35], [-4.394, -0.024, 16.344], [-1.086, 5.691, 16.349], [-4.361, 3.778, 16.342], [-5.465, 1.893, 14.766], [-2.186, 3.786, 14.766], [-5.465, -1.893, 14.766], [-2.186, 0.0, 14.766], [-1.093, 1.893, 13.965], [-4.372, 0.0, 13.965], [-1.093, 5.68, 13.965], [-4.372, 3.786, 13.965], [0.0, 3.786, 13.195], [-3.279, 1.893, 13.195], [0.0, 0.0, 13.195], [-3.279, -1.893, 13.195], [-4.372, 3.786, 11.648], [-1.093, 5.68, 11.648], [-4.372, 0.0, 11.648], [-1.093, 1.893, 11.648], [0.0, 3.786, 10.86], [-3.279, 1.893, 10.86], [0.0, 0.0, 10.86], [-3.279, -1.893, 10.86], [-5.465, 1.893, 10.077], [-2.186, 3.786, 10.077], [-5.465, -1.893, 10.077], [-2.186, 0.0, 10.077], [-3.279, -1.893, 8.503], [0.0, 0.0, 8.503], [-3.279, 1.893, 8.503], [-6.558, 0.0, 8.503], [-5.465, 1.893, 7.793], [-2.186, 3.786, 7.793], [-5.465, -1.893, 7.793], [-2.186, 0.0, 7.793], [-4.372, 3.786, 7.07], [-1.093, 5.68, 7.07], [-4.372, 0.0, 7.07], [-1.093, 1.893, 7.07]]}}], "notes_on_the_results": {"notes": ["in the slab's own method the sheet's conduction edge lies at −0.02 eV from the Fermi level, so with 0.1 eV of smearing electrons enter that band and hold the Fermi level there; the electron barrier uses HSE06's edge with its spin–orbit shift, which lies at −0.79 eV from that one", "a negative electron barrier means that there is none, and its size is overstated, by up to 0.79 eV, since in the slab's own method, which has no spin–orbit coupling, that band begins to fill so much later"]}, "run_times": ["starting structure from the learned potential PET-MAD, 2 runs (51 to 63 atoms): 55 to 57 s each on 16 vCPUs (AMD EPYC).", "r²SCAN+rVV10 relaxation in our DFT code, 2 runs (51 to 63 atoms): 170 to 216 s each on 16 vCPUs (AMD EPYC).", "r²SCAN+rVV10 single point in our DFT code, 2 runs (51 to 63 atoms): 155 to 170 s each on 16 vCPUs (AMD EPYC).", "r²SCAN+rVV10 single points on the whole and its two parts in our DFT code, 2 runs (51 to 63 atoms): 143 to 373 s each on 16 vCPUs (AMD EPYC, Intel Xeon).", "HSE06 run on the free sheet of Bi₂Te₃ for its spin–orbit shifts, without the coupling, started from r²SCAN, in our DFT code (5 atoms): 61 s on 16 vCPUs (Intel Xeon).", "HSE06 run on the free sheet of Bi₂Te₃ for its spin–orbit shifts, with the coupling, started from r²SCAN, in our DFT code (5 atoms): 1,877 s on 16 vCPUs (Intel Xeon)."]}